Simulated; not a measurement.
{"formula": "Ir3Cu2", "space_group": "R-3m", "property": "Bader charges", "method": {"name": "r²SCAN, with Bader's analysis of the density", "program": "our DFT code", "known_error": "In our tests on over 100 crystals, our DFT code's and VASP's mean charges of an element differed by 0.01 e in the median, and by about 0.3 e at most, in perchlorates, where our DFT code's match a calculation with all the electrons."}, "notes": ["Sites are numbered by element in the order of the structure's list, and are given only where an element's atoms differ by 0.05 e or more.", "A Bader charge is not an oxidation state: in a salt it's usually smaller, and in an alloy it also counts how the atoms share the space.", "Our own script averages the atoms' charges, and gives any maximum of the density on a bond between two like atoms of a non-metal or metalloid to those atoms.", "Electrons between the atoms, as in an electride, count as an atom's unless the density has a maximum there.", "The values leave out spin–orbit coupling.", "The remaining notes are on the crystal's structure and ground state.", "The magnetic orders were compared without spin–orbit coupling, which is strong on Ir, and can change which is lowest."], "caution": "The crystal's structure or ground state is in some doubt; see the notes after the results.", "values": {"mean_charges_e": {"Ir": -0.19, "Cu": 0.28}, "charges_of_unlike_sites_e": {"Ir1": -0.31, "Ir2": -0.13}, "mean_basin_volumes_Å3": {"Ir": 15.2, "Cu": 10.6}}, "structure": {"cell": {"a": 2.686, "c": 32.04}, "sites": [["Ir", "3a", 0, 0, 0], ["Ir", "6c", 0, 0, 0.2007], ["Cu", "6c", 0, 0, 0.3993]], "relaxed_in": "r²SCAN", "starting_structure": "a calculated one from the Alexandria database"}, "ground_state": {"method": "r²SCAN", "program": "our DFT code", "energy_above_hull_meV_per_atom": 73, "magnetic_order": "antiferromagnetic", "kind_of_order_is_decided_in_this_method": false}, "notes_on_the_results": {"notes": ["The remaining notes are on the crystal's structure and ground state.", "The magnetic order is undecided, since the lowest states are too close to rank with confidence. DFT often gives a metal weak moments that the real one lacks, so this one's may not be real."]}, "run_times": {"this_property": ["Our DFT code, r²SCAN single point with Bader charges (10 atoms, 784 k-points, spin-polarised): 16 s on 16 vCPUs (AMD EPYC)."]}}